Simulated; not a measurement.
{"formula": "LaCoIrSn2", "space_group": "P4/nmm", "property": "Mössbauer parameters", "of": {"nucleus": "193Ir"}, "method": {"name": "r²SCAN", "program": "dft", "known_error": "These runs use the DFT code's usual PAW data, as the ground state did."}, "notes": ["The hyperfine field rests on the calculated magnetic order, leaves out its orbital and dipolar parts, which can be as large, and isn't given as a value. It has hardly been tested at this nucleus, and may be several times off.", "Spin–orbit coupling is left out, which can move the gradients at and beside Ir and Sn. In our tests it moved some heavy elements' by next to nothing, and Bi's in Bi₂Se₃ by over half.", "The gradients are those of the magnetic state, whose order, uneven filling of the orbitals or slight distortion can give a site a gradient or an asymmetry that the structure's symmetry forbids.", "Where the asymmetry is near 1, the signs and Vzz's axis say little.", "The remaining notes are on the crystal's structure and ground state.", "r²SCAN puts the magnetic metals Cr, Fe and Co too low in energy beside many of their compounds, so one that has been made can seem unstable, most of all where that element is among its competing phases.", "r²SCAN can give a metal moments that are too large, or that the real one lacks, and can choose the wrong order."], "caution": "The crystal's structure or ground state is in some doubt; see the notes after the results.", "structure": {"origin_choice": 2, "cell": {"a": 4.445, "c": 10.655}, "sites": [["La", "2c", 0.25, 0.25, 0.2515], ["Co", "2c", 0.25, 0.25, 0.629], ["Ir", "2a", 0.75, 0.25, 0], ["Sn", "2b", 0.75, 0.25, 0.5], ["Sn", "2c", 0.25, 0.25, 0.8649]], "relaxed_in": "r²SCAN", "starting_structure": "a calculated one from the Open Quantum Materials Database"}, "values": {"sites": {"Ir": {"isomer_shift_mm_per_s": -0.7, "quadrupole_splitting_mm_per_s": 0.58, "Vzz_1e21_V_per_m2": 3.37, "asymmetry": 0.86, "Vzz_axis": "along c", "contact_hyperfine_field_T": null}}}, "ground_state": {"method": "r²SCAN", "program": "dft", "energy_above_hull_meV_per_atom": 148, "magnetic_order": "antiferromagnetic"}, "notes_on_the_results": {"notes": ["The parameters are for atoms at rest. Velocities are for the γ ray of 73 keV. The splitting has the sign of eQVzz, for the ground level's tabulated quadrupole moment Q of +751 mb (Stone, IAEA, INDC(NDS)-0833, 2021).", "At Ir the calculation gives a contact hyperfine field of zero.", "By Löwdin's projections in the DFT code, Ir's d orbitals hold 8.16 electrons, and dxy + dx²−y² − (dxz + dyz)/2 − dz² is −0.16, with z along the axis of Vzz. These counts move charge from anions to cations, so they compare only between sites with like neighbours, and to about 0.03 electron. A positive imbalance makes Vzz more positive, but uneven p orbitals, which aren't counted, often outweigh it.", "The isomer shift is against Ir metal, from the density at the nucleus by a straight line that is fitted to the measured shifts of 7 sites. So few sites make the known error itself unsure, and five of them are complex ions, which we calculated in salts of our own choice.", "The remaining notes are on the crystal's structure and ground state.", "In its magnetic order, a distortion strains the crystal by up to 0.4%, which is averaged out in the structure that is given."]}, "run_times": {"this_property": ["r²SCAN single point with electric field gradients (20 atoms, 420 k-points, spin-polarised): 3.9 min on 16 vCPUs (Intel Xeon).", "r²SCAN single point with electric field gradients on a coarser k-mesh as a check (20 atoms, 216 k-points, spin-polarised): 3.3 min on 16 vCPUs (Intel Xeon).", "r²SCAN single point (20 atoms, 216 k-points, spin-polarised): 68 s on 16 vCPUs (AMD EPYC).", "Together these used 2.2 vCPU-hours."]}}